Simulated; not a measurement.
{"formula": "SrIrO4", "space_group": "C2/c", "property": "infrared spectrum", "method": {"name": "PBEsol+U (U = 2.5 eV on Ir), from the harmonic vibrations at Γ and the Born charges", "program": "dft", "known_error": "In our tests of r²SCAN on 200 measured infrared and Raman lines of 41 crystals, half of the frequencies were within 1.6% and nine in ten within 7%, soft ones worst, but no intensity was compared with a measurement; none of those tests was in PBEsol+U."}, "notes": ["By symmetry, the optical modes are 8Ag + 10Bg, seen in Raman spectra alone; and 7Au + 8Bu, seen in infrared spectra alone.", "The lines are at their harmonic, transverse frequencies. Stability away from Γ wasn't calculated. Only some are described one by one, mostly the strongest. Intensities are areas, averaged over directions and for a mole of the formula as it's written. A relative one has the largest as 100, and is null where symmetry forbids the line. Brackets give the direction of the field that is absorbed. Only the main shares of the kinetic energy are given. A line with no motion named may still stretch bonds.", "The values leave out spin–orbit coupling.", "The remaining notes are on the crystal's structure and ground state.", "The magnetic orders were compared without spin–orbit coupling, which is strong on Ir, and can change which is lowest.", "r²SCAN can choose the wrong magnetic order, or give one to a crystal that really has none."], "caution": "The crystal's structure or ground state is in some doubt; see the notes after the results.", "values": {"infrared_active_lines": 15, "strongest_line_cm-1": 545, "its_intensity_km_per_mol": 1340, "total_intensity_km_per_mol": 4249, "highest_polar_longitudinal_frequency_cm-1": 731, "lines": [{"frequency_cm-1": 63, "symmetry": "Bg", "relative_intensity": null, "raman_active": true, "kinetic_energy": "Ir 39%, O 32%, Sr 29%"}, {"frequency_cm-1": 147, "symmetry": "Au (∥ b)", "relative_intensity": 11, "raman_active": false, "kinetic_energy": "Sr 73%, Ir 19%"}, {"frequency_cm-1": 306, "symmetry": "Bu (⊥ b)", "relative_intensity": 23, "raman_active": false, "kinetic_energy": "O 88%"}, {"frequency_cm-1": 371, "symmetry": "Au (∥ b)", "relative_intensity": 16, "raman_active": false, "kinetic_energy": "O 94%"}, {"frequency_cm-1": 485, "symmetry": "Bu (⊥ b)", "relative_intensity": 25, "raman_active": false, "kinetic_energy": "O 96%", "motion": "stretches Ir–O"}, {"frequency_cm-1": 545, "symmetry": "Bu (⊥ b)", "relative_intensity": 100, "raman_active": false, "kinetic_energy": "O 91%", "motion": "stretches Ir–O"}, {"frequency_cm-1": 636, "symmetry": "Au (∥ b)", "relative_intensity": 19, "raman_active": false, "kinetic_energy": "O 95%", "motion": "stretches Ir–O"}, {"frequency_cm-1": 665, "symmetry": "Bu (⊥ b)", "relative_intensity": 45, "raman_active": false, "kinetic_energy": "O 89%", "motion": "stretches Ir–O"}, {"frequency_cm-1": 700, "symmetry": "Au (∥ b)", "relative_intensity": 44, "raman_active": false, "kinetic_energy": "O 95%", "motion": "stretches Ir–O"}, {"frequency_cm-1": 755, "symmetry": "Ag", "relative_intensity": null, "raman_active": true, "kinetic_energy": "O 96%", "motion": "stretches Ir–O"}], "all_absorbing_lines_cm-1": [84, 108, 147, 201, 217, 225, 306, 336, 371, 485, 520, 545, 636, 665, 700], "their_relative_intensities": [2, 8, 11, 2, 8, 7, 23, 2, 16, 25, 3, 100, 19, 45, 44]}, "structure": {"cell": {"a": 5.437, "b": 13.101, "c": 5.071, "beta": 91.57}, "sites": [["Sr", "4e", 0, 0.1659, 0.25], ["Ir", "4e", 0, 0.4326, 0.25], ["O", "8f", 0.1864, 0.4551, 0.5762], ["O", "8f", 0.2239, 0.3346, 0.1533]], "relaxed_in": "r²SCAN", "starting_structure": "a calculated one from the Alexandria database"}, "ground_state": {"method": "r²SCAN", "program": "dft", "energy_above_hull_meV_per_atom": 21, "magnetic_order": "antiferromagnetic"}, "notes_on_the_results": {"notes": ["Perturbation theory here doesn't take r²SCAN with spin, so the crystal was relaxed again in PBEsol+U, with a U of 2.5 eV on Ir. These results are for that crystal, and the structure that is given is the one from which it began. The new cell is 1.4% smaller, and its gap on the k-mesh is 0.51 eV.", "The Born charges, as means over directions and each element's atoms, are 2.92 for Sr, 4.65 for Ir and −1.89 for O.", "The remaining notes are on the crystal's structure and ground state.", "Another structure of this formula, one built by analogy with a form of SrUO₄, in space group Pbcm, lies 9 meV per atom below the crystal.", "Without a U, the gap in r²SCAN of a compound with moments on an open d shell can be several times too narrow."]}, "run_times": {"this_property": ["PBEsol+U single point, 2 runs (12 atoms, spin-polarised): 10 s (60 k-points) and 21 s (200 k-points) on 4 vCPUs (AMD EPYC).", "PBEsol+U single point (12 atoms, 256 k-points, spin-polarised): 37 s on 16 vCPUs (Intel Xeon).", "PBEsol+U relaxation (12 atoms, 108 k-points, spin-polarised, 8 steps): 32 s on 16 vCPUs (AMD EPYC).", "PBEsol+U single point with band energies (12 atoms, 200 k-points, bands at 235 k-points, spin-polarised): 62 s on 16 vCPUs (Intel Xeon).", "PBEsol+U single point with band energies (12 atoms, 200 k-points, bands at 5 k-points, spin-polarised): 27 s on 4 vCPUs (AMD EPYC).", "PBEsol+U DFPT Γ-point phonons, permittivity and Born charges with their ground state (12 atoms, 200 k-points, 800-point k-mesh for the field's response in a reduced basis, spin-polarised): 37 min on 16 vCPUs (Intel Xeon).", "Together these used 11 vCPU-hours."]}}